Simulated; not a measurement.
{"formula": "Cs2YbIBrCl2", "space_group": "I4mm", "property": "relaxed structure and formation energy", "method": {"name": "r²SCAN+rVV10", "program": "our DFT code", "known_error": "On compounds with a large volume per atom in our tests, it missed measured formation enthalpies by 0.06 eV per atom and volumes by 1.7% on average. Its competing phases and elements may have used any of our builds. Put on one zero, their energies agreed within 0.13 meV per atom in nine of ten, but about one magnetic run in fifty ended in another state."}, "notes": ["A learned potential took the relaxation's first steps, and DFT finished it. No distortion of lower symmetry was looked for, except any that an order of spins or orbitals brings, so the crystal may be unstable against one.", "The values with spin–orbit coupling rest on a further run, with no atom moved. All the others leave it out. In our tests on six compounds, our DFT code and VASP differed by 0.01 eV per atom on average in the coupling's effect on the formation energy.", "The hull is built from a list of measured and predicted phases of these elements, in the same method. Most of those were relaxed by a learned potential and then loosely by DFT, which in a few left the potential's cell as it was.", "A label such as Cs1 counts that element's sites, in the structure's order.", "Our list of phases has no other structure of this formula, so none was compared.", "r²SCAN binds trivalent Yb too weakly, by about 0.6 eV for each Yb atom beyond its usual error, and divalent YbCl₂ by 0.4, in our tests against measurement.", "With spin–orbit coupling a gap in r²SCAN+rVV10 is usually too narrow, so it needn't be nearer the real one than the gap without."], "values": {"formation_energy_eV_per_atom": -2.282, "energy_above_hull_meV_per_atom": 3, "cohesive_energy_eV_per_atom": 3.62, "band_gap_eV": 1.05, "gap_is_direct": true, "least_direct_gap_eV": 1.05, "density_g_per_cm3": 4.46, "volume_Å3_per_atom": 38.15, "magnetic_order": "none", "formation_energy_with_spin_orbit_eV_per_atom": -2.26, "band_gap_with_spin_orbit_eV": 0.52, "least_direct_gap_with_spin_orbit_eV": 0.52, "dimensions_of_bonding": 3, "is_polar": true, "nearest_neighbours_Å": {"Yb–Cl": 2.7, "Yb–Br": 2.85, "Yb–I": 3.13, "Cs–Cl": 3.62}, "neighbours": {"Cs1": "4 Cl at 3.62 Å, 1 I at 3.71 Å and 4 Br at 3.85 Å", "Cs2": "4 Cl at 3.70 Å, 1 Br at 3.72 Å and 4 I at 3.85 Å", "Yb": "4 Cl at 2.70 Å, 1 Br at 2.85 Å and 1 I at 3.13 Å [YbCl₄BrI octahedron]", "I": "1 Yb at 3.13 Å and 5 Cs (1 at 3.71 and 4 at 3.85 Å)", "Br": "1 Yb at 2.85 Å and 5 Cs (1 at 3.72 and 4 at 3.85 Å)", "Cl": "2 Yb at 2.70 Å (177° apart) and 4 Cs (2 at 3.62 and 2 at 3.70 Å)"}, "lowest_mixture_of_other_formulas": [{"formula": "Cs2YbBr2Cl2", "space_group": "I4/mmm", "share_of_atoms": 0.5, "formation_energy_eV_per_atom": -2.365, "structure_is_from": "OQMD"}, {"formula": "Cs2YbI2Cl2", "space_group": "I4/mmm", "share_of_atoms": 0.5, "formation_energy_eV_per_atom": -2.206, "structure_is_from": "OQMD"}], "energy_above_that_mixture_meV_per_atom": 3}, "structure": {"cell": {"a": 5.394, "c": 18.359}, "sites": [["Cs", "2a", 0, 0, 0], ["Cs", "2a", 0, 0, 0.2697], ["Yb", "2a", 0, 0, 0.6274], ["I", "2a", 0, 0, 0.7979], ["Br", "2a", 0, 0, 0.4723], ["Cl", "4b", 0, 0.5, 0.1315]], "relaxed_in": "r²SCAN+rVV10", "before_relaxation": {"source": "a calculated one from the Open Quantum Materials Database", "space_group": "I4mm", "cell": {"a": 5.448, "c": 18.955}, "sites": [["Cs", "2a", 0, 0, 0], ["Cs", "2a", 0, 0, 0.2729], ["Yb", "2a", 0, 0, 0.6291], ["I", "2a", 0, 0, 0.7981], ["Br", "2a", 0, 0, 0.4788], ["Cl", "4b", 0, 0.5, 0.1338]]}}, "notes_on_the_results": {"notes": ["Through its 1 I, 1 Br and 4 Cl, Yb shares corners with 4 Yb (Yb–Cl–Yb 177°). That count leaves out Cs.", "The formation energy is relative to bcc Cs, fcc Yb, solid I₂, solid Br₂ and Cl₂ molecules.", "No moments survive from a start with parallel spins.", "The band gap is direct, at Γ. r²SCAN puts ytterbium's filled 4f states too high, so the real gap may be much wider than r²SCAN's."]}, "run_times": {"relaxation_and_ground_state": ["The learned potential PET-MAD, first guess at the structure, which DFT may not use (7 atoms): 12 s on 4 vCPUs (AMD EPYC).", "Our DFT code, r²SCAN+rVV10 single point, 2 runs (7 atoms, 32 k-points): 9 s and 16 s (spin-polarised) on 4 vCPUs (Intel Xeon).", "Our DFT code, r²SCAN+rVV10 relaxation (7 atoms, 64 k-points, 6 steps): 30 s on 4 vCPUs (Intel Xeon).", "Our DFT code, r²SCAN+rVV10 relaxation (7 atoms, 147 k-points, 2 steps): 5 s on 16 vCPUs (Intel Xeon).", "Our DFT code, r²SCAN+rVV10 single point with band energies, 2 runs (7 atoms, 36 k-points): 10 s (bands at 3 k-points) and 24 s (bands at 49 k-points) on 4 vCPUs (Intel Xeon).", "Our DFT code, r²SCAN+rVV10+SOC single point with band energies (7 atoms, 32 k-points, bands at 7 k-points): 22 s on 4 vCPUs (Intel Xeon).", "Our DFT code, r²SCAN+rVV10+SOC single point with band energies (7 atoms, 32 k-points, with a search for the band edges over many further k-points): 20 s on 16 vCPUs (Intel Xeon).", "Together these used 15 vCPU-minutes."]}}